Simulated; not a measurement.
{"formula": "PrAuSn", "space_group": "P6_3mc", "property": "electron–phonon coupling and superconductivity", "method": {"name": "An attempt at harmonic phonons and their coupling to the electrons by linear response in r²SCAN, without spin–orbit coupling, and then at the isotropic Eliashberg equations, with an assumed μ* of 0.13, the conventional value (arXiv:cond-mat/9604124), which we take at the phonons' root mean square energy", "program": "our DFT code"}, "notes": ["Our DFT code relaxed the crystal again in r²SCAN, where its volume is the same. Linear response gave its harmonic phonons and their coupling to the electrons, on a mesh that stands for a supercell 14 Å wide. The electrons' smearing of 0.4 eV, with which the phonons were calculated, can hide a weak charge-density wave. For the sums over the Fermi surface, the phonons and their coupling were interpolated onto a much denser mesh.", "The remaining notes are on the crystal's structure and ground state.", "A real form can lie above another if it is made at high pressure or temperature. DFT can also misrank two forms, as r²SCAN puts rutile above anatase, and hcp Co above bcc.", "Pr is calculated as trivalent, with its 4f electrons held in the core, so their moment and levels are left out. Its PAW file is pslibrary's, regenerated with an added f projector that was set by agreement with VASP.", "The ground state's values with spin–orbit coupling are our DFT code's without it, plus the changes that VASP finds in r²SCAN, since our DFT code can't add it with our PAW files that hold 4f electrons in the core."], "caution": "Some of these results are doubtful; see the notes after them.", "structure": {"cell": {"a": 4.756, "c": 7.803}, "sites": [["Pr", "2a", 0, 0, 0], ["Au", "2b", "1/3", "2/3", 0.188], ["Sn", "2b", "1/3", "2/3", 0.7751]], "relaxed_in": "r²SCAN", "starting_structure": "a calculated one from the Materials Project"}, "values": {"electron_phonon_coupling_lambda": null, "superconducting_temperature_without_4f_moments_K": null}, "ground_state": {"method": "r²SCAN", "program": "our DFT code", "energy_above_hull_meV_per_atom": 14, "magnetic_order_without_4f_moments": "none"}, "notes_on_the_results": {"notes": ["No value is given. It is a semimetal or a poor metal, with a plasma energy of 1.4 eV in r²SCAN, whose few carriers depend too much on the functional and the mesh.", "The run's numbers follow all the same. They may be far off.", "Coupling: λ = 0.71, with 0.29 states per eV per atom at r²SCAN's Fermi level. The density of states is averaged over much less than 0.1 eV, and a mean over that range differs from it. The phonons that couple have a logarithmic mean of 9.5 meV and a root mean square of 10.6 meV, so λ⟨ω²⟩ = 81 meV². That product goes inversely as the mass of the atoms that move, so it weighs light atoms most, and compares the strength of scattering only between crystals of like masses. The highest phonon is 20.7 meV.", "Phonons under 8.9 meV give half of λ. By wavevector, the 9% of the zone that couples most strongly gives half. The three lowest of the 18 branches give 19%. By the atoms that move, Pr gives 0.25, Au gives 0.30 and Sn gives 0.16.", "Transition: the isotropic Eliashberg equations give 2.9 K with an assumed repulsion of μ* = 0.13 at the phonons' root mean square energy, 3.9 K with 0.10 and 2.1 K with 0.16. McMillan's formula gives 3.1 K, and Allen and Dynes's 3.2 K.", "The anisotropic equations, which let the gap vary over the Fermi surface as it can in a clean crystal, and follow the density of states away from the Fermi level, give 3.5 K. At a quarter of that temperature, the middle 90% of the states at the Fermi level have gaps of 0.33 to 0.61 meV, a spread of 54% of their mean.", "The coupling makes the electrons 1 + λ = 1.71 times as heavy, and with that their heat capacity over the temperature is γ = 3.52 mJ/(mol K²) per formula unit. The bands alone give a plasma energy of E = 1.4 eV and a Fermi speed of v = 0.25 × 10⁶ m/s, in the mean over directions. Without defects, the London penetration depth is then ħc√(1 + λ)/E = 187 nm. Mitrović's fit gives a superconducting gap of Δ = 0.455 meV for the isotropic transition, and so a coherence length of ħv/(πΔ(1 + λ)) = 67.9 nm.", "With an eighth of the points on the mesh for the Fermi surface, λ comes out 1% lower, and the transition 0.1 K lower. The density of states on the mesh for the Fermi surface is 50% above the converged one, so λ is probably about as much too high. The figure that is given for the states at the Fermi level is the converged one, and not the mesh's. The phonons' own mesh wasn't refined. At q = (0.5, 0, 0) and q = (0.5, 0, 0.5) in the reciprocal axes of the cell that is given, where a distortion would double the primitive cell, the phonons are merely interpolated, so an instability there could be missed.", "The Fermi level lies on a narrow peak, where the density of states is 26% above its mean over about 0.2 eV either way. The smeared phonons don't feel that peak, and scattering would wash it out, so λ may be too high. The 4f moments of Pr, which would break the pairs and could remove any transition, are left out. Spin–orbit coupling is left out, which may matter with Au.", "The remaining notes are on the crystal's structure and ground state.", "The crystal lies 14 meV per atom above another structure of this formula, one built by analogy with a form of SmAuSn, in space group F-43m."], "on_the_method": {"known_error": "In our tests on 39 superconductors it gave 0.3 to 5.5 times the measured transition temperature, and typically 1.3 times, on 20 its λ was typically 1.5 times the value inferred from experiment, and a few metals that hardly superconduct, or don't, got transitions of up to 12 K, but no crystal in those tests has 4f moments. Those runs had passed the checks that this one failed."}}, "run_times": {"this_property": ["Our DFT code, r²SCAN single point, 2 runs (6 atoms): 7 s (75 k-points) and 19 s (847 k-points) on 4 vCPUs (Intel Xeon).", "Our DFT code, r²SCAN relaxation (6 atoms, 320 k-points, 2 steps): 15 s on 4 vCPUs (Intel Xeon).", "Our DFT code, r²SCAN DFPT electron–phonon coupling with its ground state, Boltzmann resistivity and Eliashberg equations (6 atoms, 144 k-points, 18-point q-mesh, 3,888-point fine k- and q-mesh): 14 min on 16 vCPUs (AMD EPYC).", "Together these used 3.8 vCPU-hours."]}}